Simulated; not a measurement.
{"formula": "Bi2TeO6", "space_group": "P2_1/c", "property": "doping limits", "method": {"name": "r²SCAN supercells of the charged native defects, at one k-point, corrected for their size, and set against HSE06's band edges", "program": "VASP 6.6.1, with our DFT code for the band edges and the permittivity, and pydefect 0.10.1 for the correction", "known_error": "Where two crystals' limits differed by 0.75 eV or more, the one with the lower value had reached the higher measured carrier density in 26 of 26 p-type pairs, mostly against three oxides, and 36 of 47 n-type ones, and in wide gaps the limits can be too hopeful by 0.7 eV or more."}, "notes": ["The limits are from vacancies of Bi, Te and O; the vacancy of a whole TeO₆ ion; interstitial Bi, Te and O; the antisites O on Bi, O on Te, Bi on O, Te on O, Te on Bi and Bi on Te. Net charges are in brackets, with any spin. With its electrons paired, each is taken at its usual charges, or, if it has none, at growing charges of both signs, up to one that is too great for it, and beyond 4 only as far as its ions' full charges lead. Unpaired electrons are tried where one of those states has a level for them. A listed state needn't be the defect's stable one anywhere in the gap, and at a high charge may include carriers that the host traps beside it. No molecular ion was calculated as an interstitial. The supercell has 72 atoms, and its images lie 10.9 Å apart. There, at one mean-value k-point, away from Γ, VASP relaxed 152 defect structures with PBEsol, and then, with r²SCAN, each defect's best at each charge that it held. A relaxation stops, often at its first step in the second functional, once it is predicted to gain under 4 meV more in the first or 8 meV in the second, and that gain is counted. One that runs out of steps may have up to 50 meV left. The size correction (after Kumagai and Oba) uses a static permittivity of 11.3 to 17.4 by axis.", "A limit is the Fermi level at which the first of these native defects costs nothing, and says nothing of whether a dopant dissolves or is shallow.", "The remaining notes are on the crystal's structure and ground state.", "With spin–orbit coupling a gap in r²SCAN is usually too narrow, so it needn't be nearer the real one than the gap without."], "caution": "Some of these results are doubtful; see the notes after them.", "structure": {"cell": {"a": 5.453, "b": 6.813, "c": 9.426, "beta": 123.48}, "sites": [["Bi", "4e", 0.2901, 0.1055, 0.7693], ["Te", "2a", 0, 0, 0], ["O", "4e", 0.1354, 0.0913, 0.2248], ["O", "4e", 0.2648, 0.7799, 0.0977], ["O", "4e", 0.3117, 0.1455, 0.0067]], "relaxed_in": "r²SCAN", "starting_structure": "a calculated one from the Open Quantum Materials Database"}, "values": {"host_band_gap_eV": 4.92, "p_type_limit_above_valence_band_eV": null, "n_type_limit_below_conduction_band_eV": 2.13, "growth_for_these_limits": "the one that needs the least gas"}, "ground_state": {"method": "r²SCAN", "program": "our DFT code", "energy_above_hull_meV_per_atom": 27, "magnetic_order": "none"}, "notes_on_the_results": {"notes": ["Aligned by the mean electrostatic potential, HSE06's valence-band top lies 0.60 eV below r²SCAN's, and its conduction-band bottom 0.28 eV above r²SCAN's, whose gap is 4.04 eV with the supercell's settings. These values leave out spin–orbit coupling, which narrows the ground state's gap by 0.40 eV. The chemical potentials are bounded by the crystal's competing phases, calculated in our DFT code with r²SCAN at 0 K, and by O₂ at 1000 K and 1 bar, with free energies from CODATA and the NIST-JANAF tables. Any lower form of its own formula is ignored. These energies put the crystal 3 meV per atom above its competing phases of other formulas, which is within the functional's error, so it is taken as level with them, which narrows the chemical potentials' range or fixes them.", "p-type limit: not settled, since the whole cell rearranged around one form of Bi on O (5+) and one form of Te on O (6+), which might pin first. The structures that did settle put it at 1.24 eV or more, counted from the valence-band top into the gap. With the Fermi level at that value, Te on Bi (+) costs nothing. This is with chemical potentials, counted from the elements at 0 K, of −3.51 eV for Bi, −3.33 eV for Te and −0.13 eV for O, in equilibrium with solid TeO₃ from the Materials Project, solid Bi₆Te₂O₁₅ and solid BiTeO₄ from the Materials Project. By these energies the crystal can't form from O₂ at 1000 K and 1 bar (−1.10 eV for O), so the growth that needs the least of that gas is taken, whether or not it is the best. For p-type doping it is usually the worst.", "In that growth, with the Fermi level at the valence-band top, the formation energies, in the order in which the donors would pin it, are −1.24 eV for Te on Bi (+), −3.57 eV for interstitial Bi (3+), −3.70 eV for interstitial Te (4+), −4.57 eV for Bi on O (5+), −1.77 eV for the O vacancy (2+), −4.21 eV for interstitial Te (5+, spin 1/2), −4.97 eV for interstitial Te (6+), −3.26 eV for interstitial Bi (4+, spin 1/2), −4.56 eV for Te on O (6+), −4.99 eV for interstitial Te (7+, spin 1/2), −3.90 eV for the TeO₆ vacancy (6+), −2.59 eV for Bi on O (4+, spin 1/2), −3.11 eV for Te on O (5+, spin 1/2), −2.79 eV for interstitial Bi (5+), −3.52 eV for the TeO₆ vacancy (7+, spin 1/2), −1.35 eV for interstitial Te (3+, spin 1/2), −0.74 eV for interstitial Bi (2+, spin 1/2), −1.04 eV for Bi on O (3+), −1.33 eV for the TeO₆ vacancy (5+, spin 1/2), −1.04 eV for Te on O (4+), 0.54 eV for Te on O (3+, spin 1/2), 0.58 eV for the O vacancy (+, spin 1/2), 1.62 eV for Bi on O (2+, spin 1/2), 2.25 eV for O on Bi (2+, spin 1/2), 2.37 eV for Te on O (2+), 4.56 eV for O on Te (2+), 2.93 eV for O on Bi (+), 4.19 eV for Bi on O (+), 5.12 eV for Te on O (+, spin 1/2) and 5.28 eV for O on Te (+, spin 1/2). Where a defect costs more at a greater charge, by these energies it never takes that charge with the Fermi level in the gap. For a lower form of Bi on O (3+), a lower form of Te on O (4+) and Te on O (8+) there is only a rough estimate from PBEsol, by which each would pin the Fermi level later. Te on Bi (+) has 3 O at 1.94 Å, where Bi had 3 O at 2.18 Å.", "n-type limit: 2.13 eV, counted from the conduction-band bottom into the gap. With the Fermi level there, the Bi vacancy (3−) costs nothing. This is in the same growth.", "In that growth, with the Fermi level at the conduction-band bottom, the formation energies, in the order in which the acceptors would pin it, are −6.39 eV for the Bi vacancy (3−), −9.37 eV for O on Bi (5−), −10.51 eV for the Te vacancy (6−), −3.44 eV for interstitial O (2−), −6.69 eV for O on Bi (4−, spin 1/2), −4.84 eV for O on Bi (3−), −3.20 eV for O on Bi (2−, spin 1/2), −7.75 eV for O on Te (5−, spin 1/2), −7.69 eV for the Te vacancy (5−, spin 1/2), −9.14 eV for O on Te (6−), −3.02 eV for the Bi vacancy (2−, spin 1/2), −5.05 eV for O on Te (4−), −2.93 eV for O on Te (3−, spin 1/2), −2.93 eV for Bi on Te (3−), −1.47 eV for Bi on Te (2−, spin 1/2), −0.55 eV for interstitial O (−, spin 1/2), −0.21 eV for Bi on Te (−), 0.14 eV for O on Te (2−), 0.45 eV for O on Bi (−), 2.22 eV for Te on O (4−), 4.89 eV for Bi on O (3−), 4.11 eV for Te on O (2−), 5.69 eV for Bi on O (2−, spin 1/2), 3.41 eV for O on Te (−, spin 1/2), 5.83 eV for Te on O (−, spin 1/2) and 6.32 eV for Bi on O (−). For O on Te (8−), a lower form of Te on O (4−) and Te on O (3−) there is only a rough estimate from PBEsol, by which each would pin the Fermi level later. Around the Bi vacancy (3−), its 3 nearest O (at first 2.18 Å away) move by 0.2 to 0.6 Å outwards.", "HSE06 often falls short in a gap this wide. DD-RSH-CAM, a hybrid whose exact exchange follows the crystal's screening in r²SCAN, puts the band edges 6.1 eV apart, by our DFT code and without spin–orbit coupling. In oxides that is often 0.5 eV or more too wide. With its edges in place of HSE06's, the same defects would give an n-type limit of 2.52 eV. In our tests on four oxides and nitrides, published n-type limits lay within about 0.2 eV of DD-RSH-CAM's, and three p-type ones between the two hybrids'.", "O on Bi (3+), O on Te (4+), O on Te (3+), Te on Bi (3+) and Te on Bi (2+) are left out, since each doesn't hold that charge here, and takes electrons from the valence band or from distant atoms. Whether a defect holds a charge was tested only in PBEsol or r²SCAN, so a state that is left out might be held with the Fermi level between r²SCAN's band edge and HSE06's. One of the runs for each of O on Te (6−) and O on Te (8−) gave no usable energy, so a cheaper form may have been missed. A hole or an electron in a wide orbital that is made of a band's own states is taken to move with that band's edge from r²SCAN to HSE06. The formation energies above include that change, which is 0.60 eV for the TeO₆ vacancy (7+, spin 1/2), 1.20 eV for interstitial Bi (5+) and 0.60 eV for interstitial Bi (4+, spin 1/2).", "The remaining notes are on the crystal's structure and ground state.", "The crystal's relaxation moved far from the starting structure.", "The crystal lies 27 meV per atom above another structure of this formula, one from our own calculations in space group P2_1/c too but with its atoms arranged differently.", "Another structure of this formula, one from the Materials Project in space group Cmce, lies 19 meV per atom below the crystal.", "Without spin–orbit coupling, a wide gap in r²SCAN of an oxide of Bi is typically within about 10% of the measured edge of absorption."]}, "run_times": {"this_property": ["Our DFT code, r²SCAN single point (18 atoms, 36 k-points): 10 s on 4 vCPUs (AMD EPYC).", "Our DFT code, HSE06 single point with band energies (18 atoms, 24 k-points, bands at 3 k-points): 87 s on 16 vCPUs (AMD EPYC).", "Our DFT code, r²SCAN single point with band energies (18 atoms, 72 k-points, bands at 4 k-points): 21 s on 4 vCPUs (AMD EPYC).", "Our DFT code, r²SCAN DFPT Γ-point phonons, permittivity and Born charges with their ground state (18 atoms, 36 k-points, further k-points of its own for the field's response): 46 s on 16 vCPUs (AMD EPYC).", "pydefect, finite-size charge corrections, 206 runs: 2 to 3 s each on 4 vCPUs, summing to 8.1 min.", "Our DFT code, r²SCAN DFPT permittivity and Born charges with their ground state (18 atoms, 36 k-points, further k-points of its own for the field's response): 15 s on 16 vCPUs (AMD EPYC).", "Our DFT code, RPA@r²SCAN dielectric matrix at one q-point with its ground state (18 atoms, 2 k-points, 1,218 empty bands, 150 eV screening cutoff): 30 s on 16 vCPUs (Intel Xeon).", "Our DFT code, DD-RSH-CAM single point (18 atoms, 24 k-points): 70 s on 16 vCPUs (AMD EPYC).", "Our DFT code, DD-RSH-CAM's screened stand-in single point with band energies (18 atoms, 24 k-points, bands at 3 k-points): 1.8 min on 16 vCPUs (AMD EPYC).", "Its runs, timed or not, include those on the perfect crystal, and any on an element, but not those behind its hull of competing phases."]}}